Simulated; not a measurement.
{"title": "The residual resistivity of Mo (bcc) with Mn on sites of Mo, 3.0 for each 100 of all its sites", "composition, at.%": {"Mo": 97.0, "Mn": 3.0}, "the perfect crystal": "Mo (bcc), Im-3m (229)", "series": ["The residual resistivity of Mo (bcc) with Mn on sites of Mo", "The residual resistivity of Mo (bcc) with defects, about 3 for each 100 of all the crystal's sites", "The residual resistivity of metals with Mn on sites of the host, about 3 for each 100 of all the crystal's sites"], "method": "The Kubo–Greenwood formula, summed by our own script on the levels and velocities of plane-wave PAW DFT in VASP 6.6.1, in PBEsol, r²SCAN and LDA, all on structures that PBEsol relaxed at 400 eV on 2×2×2 k-points. Each method has one self-consistent run on each cell, on 8 other inequivalent k-points, at 400 eV, with a Gaussian smearing of 0.1 eV and the PBE PAW datasets Mn and Mo. The moments are collinear and began parallel, but were free to turn over, and no other magnetic order was tried. Each spin's resistivity is fitted alone, and the two are combined in parallel, as if no spin flipped. PBEsol comes first, since r²SCAN tends to overestimate metals' moments. Since weak moments are easily lost, each run's charge first settled without spin, and moments of 3 μB on each Mn then had 20 steps of plain mixing, before Pulay's. The last relaxations began in the same way. The perfect crystal was run without spin. A periodic cell conducts perfectly by itself, so each one's conductivity, as a mean over directions, was summed with an added scattering rate η of 0.1 to 0.5 eV (a Lorentzian's half width), and fitted to 1/(ρ + aη) + cη. The result is the cells' mean ρ, and the extrapolation is our own. The atoms are at rest, so it leaves out phonons, as well as grain boundaries, surfaces, spin–orbit coupling and localisation beyond the cell.", "structures found by": "Three supercells of different shapes each had 200 Mo sites. In each, 6 random Mo atoms were replaced by Mn. Each cell was shaken and relaxed on the learned potential PET-MAD, and PBEsol then relaxed its atoms and its cell. PBEsol relaxed it again with spin, both from there and from the unrelaxed sites, and the lower end was kept. The disorder is frozen in, and wasn't annealed. We didn't calculate whether the crystal would hold so much, or would hold it in this form, so a real film may instead have other defects, clusters or a second phase.", "our tests": "We compared about 680 of our results with about 3 defects for each 100 sites, in PBEsol, with the dilute limit by another method and program, which they needn't match exactly. In hosts with ample carriers, about 530 defects with no spin gave a median of 0.99 times that limit, with four fifths between 0.78 and 1.22 times, and all between 0.3 and 2.5. Another 70 weak scatterers, whose limit is under 5 µΩ·cm, gave 0.8 to 2.3 times, and 34 that were run with spin 0.2 to 1.9. In semimetals and other hosts with few carriers, 46 gave 0.1 to 3.3 times. That leaves out the cases that we call unresolved and ten whose guests lay in another place, and no larger amount was compared. The functionals share these errors, so their spread is no bound on them.", "lab check": "This method narrowly passed its lab check on crystals. r²SCAN (or PBEsol, for three with moments) was off by a factor of 1.32 on average, where our limit for passing is 1.35, against the measured residual resistivities of 21 crystals with 2 to 26% of vacancies or solutes. It gave 0.6 to 1.3 times the measured value, but 3.5 times for one nitride whose perfect crystal is unstable. It put in the right order all ten pairs that differ only in amount, and whose measured values differ by over 20%. None had interstitials or exchanged atoms, and none was of NiAl, TiN, Ru, Mo, Rh or Ir.", "doubts": ["Some of these results are doubtful; see the notes after them."], "results": {"PBEsol": {"the residual resistivity, in µΩ·cm": 2.5, "the same from each cell alone, µΩ·cm": [2.5, 2.1, 2.9], "the same from η of 0.2 to 0.6 eV, µΩ·cm": 2.9, "the same for each spin alone, along the starting moments and against them, as a mean over the cells with spin, µΩ·cm": [29, 2.7], "the same for the perfect crystal, which should give zero, µΩ·cm": 0.1, "states at the Fermi level, per eV and atom": 0.62, "the perfect crystal's states there": 0.57, "mean and largest size of an atom's moment, μB": [0.08, 2.21], "each cell's net moment and the sum of its atoms' moments' sizes, μB": [[12.1, 15.6], [11.5, 15.3], [11.7, 15.7]]}, "r²SCAN": {"the residual resistivity, in µΩ·cm": 7.2, "the same from each cell alone, µΩ·cm": [8.1, 5.9, 7.7], "the same from η of 0.2 to 0.6 eV, µΩ·cm": 8.1, "the same for each spin alone, along the starting moments and against them, as a mean over the cells with spin, µΩ·cm": [33, 9.3], "the same for the perfect crystal, which should give zero, µΩ·cm": 0.1, "states at the Fermi level, per eV and atom": 0.53, "the perfect crystal's states there": 0.52, "mean and largest size of an atom's moment, μB": [0.13, 3.23], "each cell's net moment and the sum of its atoms' moments' sizes, μB": [[16.7, 26.6], [16.4, 24.8], [16.9, 26.9]]}, "LDA": {"the same from each cell alone, µΩ·cm": [1.3, 1.3, 1.5], "the same from η of 0.2 to 0.6 eV, µΩ·cm": 1.8, "the same for each spin alone, along the starting moments and against them, as a mean over the cells with spin, µΩ·cm": [24, 1.5], "the same for the perfect crystal, which should give zero, µΩ·cm": 0.1, "states at the Fermi level, per eV and atom": 0.64, "the perfect crystal's states there": 0.57, "mean and largest size of an atom's moment, μB": [0.05, 1.7], "each cell's net moment and the sum of its atoms' moments' sizes, μB": [[9.2, 10.8]]}}, "the methods' range, as % of their mean": 157, "the resistivity over the number of defects for each 100 of all the sites, µΩ·cm": {"PBEsol": 0.83, "r²SCAN": 2.4, "LDA": 0.47}, "each element's rough share of the states at the Fermi level within the atoms' spheres, in PBEsol, %": {"Mo": 92, "Mn": 8}, "the relaxed cells, in PBEsol": {"density, g/cm³": 10.4, "the perfect crystal's density, g/cm³": 10.5, "swelling over the perfect crystal with as many sites, % by volume (unsure by 0.5 points or more)": -0.7, "the largest principal strain of any cell against the perfect crystal, at equal volumes, % (unsure by up to 2 points)": 0.2, "rms move of the atoms from their sites, Å": 0.02, "shortest and typical distance from an atom of the first element to the nearest of the second, Å": {"Mn–Mn": [2.72, 5.29], "Mn–Mo": [2.65, 2.68], "Mo–Mo": [2.64, 2.69]}}, "the first cell": {"vectors, Å": [[-3.126, -6.23, -12.455], [3.125, -12.446, 6.221], [-14.028, -1.551, 4.657]], "atoms, Å": [["Mn", -7.8, -10.9, -4.68], ["Mn", -9.35, -15.56, -0.02], ["Mn", -4.68, -10.89, 1.55], ["Mn", -12.47, -6.22, 3.1], ["Mn", -9.36, -3.11, 3.11], ["Mn", -7.79, -1.55, 1.55], ["Mo", -9.35, -18.71, -3.13], ["Mo", -7.8, -17.14, -4.69], ["Mo", -6.24, -15.57, -6.24], ["Mo", -6.24, -18.68, -3.13], ["Mo", -4.69, -17.12, -4.68], ["Mo", -3.13, -15.57, -6.23], ["Mo", -1.56, -14.01, -7.79], ["Mo", -1.56, -17.12, -4.68], ["Mo", -14.03, -14.0, -4.69], ["Mo", -12.48, -12.44, -6.25], ["Mo", -14.02, -17.12, -1.58], ["Mo", -12.46, -15.56, -3.13], ["Mo", -10.91, -14.0, -4.69], ["Mo", -9.35, -12.45, -6.23], ["Mo", -7.81, -10.9, -7.76], ["Mo", -6.26, -9.34, -9.35], ["Mo", -4.69, -7.79, -10.9], ["Mo", -12.46, -18.67, -0.02], ["Mo", -10.9, -17.11, -1.57], ["Mo", -9.35, -15.57, -3.1], ["Mo", -7.8, -13.98, -4.68], ["Mo", -6.25, -12.45, -6.23], ["Mo", -4.69, -10.9, -7.79], ["Mo", -3.13, -9.34, -9.35], ["Mo", -7.8, -17.12, -1.57], ["Mo", -6.24, -15.56, -3.12], ["Mo", -4.69, -14.0, -4.68], ["Mo", -3.12, -12.45, -6.23], ["Mo", -1.56, -10.9, -7.8], ["Mo", -4.68, -17.12, -1.56], ["Mo", -3.12, -15.56, -3.12], ["Mo", -1.55, -14.01, -4.68], ["Mo", 0.0, -15.56, -3.12], ["Mo", -15.59, -9.34, -6.25], ["Mo", -14.03, -7.78, -7.8], ["Mo", -14.02, -10.89, -4.69], ["Mo", -12.47, -9.33, -6.28], ["Mo", -10.93, -7.78, -7.84], ["Mo", -14.02, -14.0, -1.58], ["Mo", -12.47, -12.45, -3.13], ["Mo", -10.88, -10.89, -4.69], ["Mo", -9.36, -9.34, -6.24], ["Mo", -7.81, -7.79, -7.79], ["Mo", -6.25, -6.23, -9.34], ["Mo", -12.43, -15.56, -0.02], ["Mo", -10.9, -14.01, -1.57], ["Mo", -9.35, -12.45, -3.13], ["Mo", -6.25, -9.35, -6.23], ["Mo", -4.69, -7.78, -7.79], ["Mo", -3.12, -6.23, -9.35], ["Mo", -10.9, -17.11, 1.53], ["Mo", -7.8, -14.01, -1.57], ["Mo", -6.24, -12.45, -3.12], ["Mo", -4.72, -10.89, -4.67], ["Mo", -3.13, -9.34, -6.23], ["Mo", -15.59, -9.33, -3.13], ["Mo", -7.79, -17.11, 1.54], ["Mo", -6.27, -15.56, -0.01], ["Mo", -4.68, -14.01, -1.56], ["Mo", -3.12, -12.45, -3.12], ["Mo", -1.57, -10.89, -4.68], ["Mo", -3.13, -15.56, -0.01], ["Mo", -1.56, -14.01, -1.57], ["Mo", 0.0, -12.45, -3.12], ["Mo", 0.01, -15.56, -0.01], ["Mo", -14.03, -7.78, -4.69], ["Mo", -12.47, -6.2, -6.24], ["Mo", -14.03, -10.89, -1.57], ["Mo", -12.47, -9.34, -3.14], ["Mo", -10.92, -7.78, -4.7], ["Mo", -9.36, -6.23, -6.24], ["Mo", -12.46, -12.45, -0.02], ["Mo", -10.9, -10.89, -1.57], ["Mo", -9.35, -9.34, -3.13], ["Mo", -7.8, -7.82, -4.68], ["Mo", -6.25, -6.23, -6.23], ["Mo", -4.69, -4.67, -7.79], ["Mo", -12.46, -15.55, 3.09], ["Mo", -10.9, -14.0, 1.54], ["Mo", -9.35, -12.48, -0.01], ["Mo", -7.79, -10.89, -1.6], ["Mo", -6.24, -9.34, -3.12], ["Mo", -4.69, -7.78, -4.68], ["Mo", -3.12, -6.23, -6.23], ["Mo", -9.34, -15.56, 3.07], ["Mo", -7.79, -14.0, 1.54], ["Mo", -6.24, -12.45, -0.01], ["Mo", -4.68, -10.89, -1.53], ["Mo", -3.12, -9.34, -3.12], ["Mo", -1.56, -7.78, -4.67], ["Mo", -6.23, -15.56, 3.11], ["Mo", -4.68, -13.97, 1.56], ["Mo", -3.12, -12.44, 0.0], ["Mo", -1.56, -10.89, -1.56], ["Mo", -14.03, -10.89, 1.54], ["Mo", -1.56, -14.0, 1.55], ["Mo", 0.0, -12.45, -0.01], ["Mo", 1.56, -14.0, 1.55], ["Mo", -15.59, -6.22, -3.13], ["Mo", -14.03, -7.78, -1.57], ["Mo", -12.47, -6.22, -3.12], ["Mo", -12.47, -9.33, -0.02], ["Mo", -10.91, -7.77, -1.57], ["Mo", -9.35, -6.23, -3.12], ["Mo", -7.8, -4.67, -4.67], ["Mo", -12.47, -12.43, 3.1], ["Mo", -10.9, -10.89, 1.54], ["Mo", -9.35, -9.34, -0.02], ["Mo", -7.8, -7.78, -1.57], ["Mo", -6.24, -6.22, -3.12], ["Mo", -4.68, -4.67, -4.67], ["Mo", -10.9, -14.0, 4.65], ["Mo", -9.34, -12.44, 3.1], ["Mo", -7.76, -10.89, 1.54], ["Mo", -6.23, -9.34, 0.0], ["Mo", -4.68, -7.78, -1.56], ["Mo", -3.12, -6.23, -3.11], ["Mo", -1.55, -4.67, -4.67], ["Mo", -9.34, -15.56, 6.21], ["Mo", -7.78, -14.0, 4.66], ["Mo", -6.23, -12.44, 3.1], ["Mo", -3.12, -9.34, 0.0], ["Mo", -1.55, -7.78, -1.56], ["Mo", -4.67, -14.0, 4.69], ["Mo", -3.12, -12.44, 3.11], ["Mo", -1.59, -10.89, 1.55], ["Mo", 0.0, -9.33, 0.0], ["Mo", -1.56, -14.0, 4.67], ["Mo", 0.0, -12.45, 3.11], ["Mo", 1.56, -10.89, 1.55], ["Mo", -14.02, -4.66, -1.57], ["Mo", -14.02, -7.77, 1.54], ["Mo", -12.47, -6.22, 0.02], ["Mo", -10.91, -4.66, -1.57], ["Mo", -12.47, -9.29, 3.1], ["Mo", -10.91, -7.77, 1.55], ["Mo", -9.35, -6.22, 0.0], ["Mo", -7.8, -4.66, -1.56], ["Mo", -6.24, -3.11, -3.11], ["Mo", -10.9, -10.88, 4.65], ["Mo", -9.35, -9.32, 3.1], ["Mo", -7.79, -7.77, 1.55], ["Mo", -6.24, -6.22, 0.0], ["Mo", -4.67, -4.67, -1.56], ["Mo", -3.12, -3.11, -3.11], ["Mo", -10.89, -14.0, 7.77], ["Mo", -9.34, -12.44, 6.21], ["Mo", -7.79, -10.89, 4.65], ["Mo", -6.23, -9.34, 3.1], ["Mo", -4.68, -7.81, 1.55], ["Mo", -3.12, -6.22, 0.0], ["Mo", -1.52, -4.67, -1.56], ["Mo", -7.74, -14.01, 7.77], ["Mo", -6.23, -12.45, 6.22], ["Mo", -4.67, -10.89, 4.63], ["Mo", -3.12, -9.34, 3.1], ["Mo", -1.56, -7.78, 1.55], ["Mo", 0.01, -6.22, -0.01], ["Mo", -3.12, -12.45, 6.22], ["Mo", -1.56, -10.89, 4.66], ["Mo", 0.0, -9.33, 3.11], ["Mo", 0.0, -12.45, 6.22], ["Mo", 1.57, -10.89, 4.66], ["Mo", -14.02, -4.66, 1.55], ["Mo", -10.91, -4.66, 1.54], ["Mo", -9.35, -3.1, 0.04], ["Mo", -12.46, -9.33, 6.21], ["Mo", -10.91, -7.76, 4.65], ["Mo", -9.38, -6.18, 3.1], ["Mo", -7.8, -4.62, 1.55], ["Mo", -6.24, -3.11, 0.0], ["Mo", -10.9, -10.89, 7.77], ["Mo", -9.34, -9.33, 6.21], ["Mo", -7.79, -7.77, 4.66], ["Mo", -6.25, -6.22, 3.11], ["Mo", -4.68, -4.67, 1.56], ["Mo", -3.12, -3.11, 0.0], ["Mo", -1.55, -1.56, -1.56], ["Mo", -9.34, -12.46, 9.32], ["Mo", -7.78, -10.89, 7.77], ["Mo", -6.23, -9.33, 6.22], ["Mo", -4.68, -7.78, 4.66], ["Mo", -3.12, -6.22, 3.11], ["Mo", -1.56, -4.67, 1.55], ["Mo", 0.01, -3.11, -0.01], ["Mo", -1.55, -7.78, 4.66], ["Mo", 0.0, -6.22, 3.11], ["Mo", -12.43, -3.14, 3.1], ["Mo", -12.47, -6.22, 6.18], ["Mo", -10.9, -4.66, 4.65], ["Mo", -7.79, -4.66, 4.66], ["Mo", -6.28, -3.11, 3.1], ["Mo", -4.71, -1.56, 1.55], ["Mo", -14.02, -1.56, 4.66]]}, "notes_on_the_results": {"doubts": ["In LDA a higher range of η moves the value by over 20%.", "Its moments began parallel, and its electrons' spins never flip. Unaligned moments or spin–orbit coupling could raise the value, perhaps severalfold, as in PBEsol one spin conducts 10 times as well as the other. r²SCAN tends to overestimate metals' moments.", "The methods differ by over 30%."]}, "run_times": ["relaxations with the learned potential PET-MAD, and not DFT, 4 runs (200 atoms): 19 to 41 s each on 4 vCPUs (AMD EPYC).", "PBEsol test for moments, in VASP, 3 runs (200 atoms): 5,211 to 13,753 s each on 32 vCPUs (AMD EPYC).", "PBEsol relaxation, in VASP, 14 runs (200 atoms): 509 to 8,781 s each on 32 vCPUs (AMD EPYC, Intel Xeon).", "r²SCAN single point with optical matrix elements, in VASP, 6 runs (200 atoms): 2,181 to 15,789 s each on 32 vCPUs (AMD EPYC).", "PBEsol single point with optical matrix elements, in VASP, 6 runs (200 atoms): 1,168 to 17,501 s each on 32 vCPUs (AMD EPYC, Intel Xeon).", "LDA single point with optical matrix elements, in VASP, 6 runs (200 atoms): 1,130 to 10,484 s each on 32 vCPUs (AMD EPYC)."]}